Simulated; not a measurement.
{"material": "amorphous Ge₅Te₇₉Se₁₆", "nominal_atomic_percent": {"Ge": 5.0, "Se": 16.0, "Te": 79.0}, "how_its_cells_were_made": "A learned potential (a NEP) cooled 6 melts of about 100 atoms (starting temperature 1200 K) at 0.7 to 2.1 K/ps, under 0.3 GPa, and another, PET-MAD, annealed them. VASP, in r²SCAN+rVV10 without spin, then relaxed each glass's atoms and volume at 0 K. The melts were cooled under a load, which was chosen to bring six trial glasses near their measured densities. So fast a quench leaves more disorder than a real glass has, and the composition may really crystallise or unmix.", "cells": 6, "density": {"method": "The volume that VASP's r²SCAN+rVV10 gave after the learned potential's quench.", "known_error": "It was about 4% under the measured density in 32 chalcogenide glasses and films.", "g_per_cm3": 5.46}, "thermal_conductivity": {"method": "Calculated by the harmonic theory of Allen and Feldman, in r²SCAN+rVV10 without spin, by our plane-wave PAW DFT code. That relaxed each cell's atoms again at its volume, to 0.003 eV/Å, and found its force constants by perturbation theory, at 300 eV and Γ. They were interpolated to 4×4×4 wavevectors, with the long-ranged forces of the Born charges. Those forces are left out in cells 1, 2, 3, 4 and 6, where the filled and empty levels at that k-point, which may be a defect's, lie within 0.5 eV, and the levels there are smeared by 0.05 eV. A mode's diffusivity sums its couplings to the others by the heat flux, and we gave that sum's delta function a Gaussian's standard deviation of 0.25 to 0.27 meV, which is four spacings of the lower half of the modes. The modes have Bose–Einstein statistics, and the structure is frozen at every temperature. Anharmonicity, the long free paths of sound waves, any electrons' heat and a film's interfaces are left out.", "known_error": "It usually reads low, and it failed its check on changes. For about 35 chalcogenide glasses and films at room temperature, it gave a median of about 0.75 of the measured value, and 0.6 to 1.15 for eight in ten. Most bulk selenides read about 0.7, as did Ge₂Sb₂Te₅, the best-measured film, while one laboratory's films and two Te-rich glasses mostly read high. It followed the changes among bulk Ge–Ga–Se glasses, but among like tellurides it did worse than assuming none. Other temperatures are unchecked, and many such glasses soften or crystallise below 600 K.", "numerical_tests": "In tests on about ten chalcogenide cells, another k-point moved the value at 300 K by up to 4%, and the recommended 500 eV by about 1% at most. Leaving out the Born charges' forces lowered it by 2 to 6%. VASP's force constants, with our own sum, gave 7% more in one cell. Twice the atoms moved GeSe₂'s by −1 ± 3%.", "cautions": ["Some of these results are doubtful; see the notes after them."], "at_300_k_w_per_m_k": 0.134, "its_standard_error_over_the_cells": 0.002, "by_cell_at_300_k_w_per_m_k": {"1": 0.141, "2": 0.125, "3": 0.14, "4": 0.135, "5": 0.13, "6": 0.136}, "thermal_diffusivity_at_300_k_mm2_per_s": 0.118, "by_temperature_w_per_m_k": {"100 K": 0.128, "150 K": 0.132, "200 K": 0.133, "250 K": 0.134, "300 K": 0.134, "400 K": 0.135, "500 K": 0.135, "600 K": 0.135}, "notes_on_the_results": {"cautions": ["In cell 3, some interpolated modes away from Γ are imaginary, and are left out."]}}, "minimum_thermal_conductivity": {"method": "Cahill and Pohl's formula, for comparison, with the speeds of sound from Voigt's averages of VASP's r²SCAN+rVV10 elastic constants. For those a learned potential proposed how the ions follow a strain.", "known_error": "It reads high. For about 35 chalcogenides, the value at 300 K was a median 1.3 times the measured one, and 1.1 to 2.1 for eight in ten. Such cells' Young's moduli average about 14% under the measured ones, so the speeds are probably a little low.", "longitudinal_and_transverse_speeds_km_per_s": [2.08, 1.09], "at_300_k_w_per_m_k": 0.22, "at_high_temperature_w_per_m_k": 0.22}, "thermodynamics": {"method": "Our harmonic sums over the same r²SCAN+rVV10 modes of our DFT code, at constant volume.", "known_error": "They weren't checked against measurements. They leave out anharmonicity, expansion, the glass transition and the configurational entropy.", "heat_capacity_j_per_g_k": {"100 K": 0.177, "150 K": 0.194, "200 K": 0.202, "250 K": 0.206, "300 K": 0.208, "400 K": 0.21, "500 K": 0.211, "600 K": 0.212}, "vibrational_entropy_at_300_k_j_per_k_and_mole_of_atoms": 50.5, "zero_point_energy_mev_per_atom": 17.8}, "vibrations": {"method": "Our sums over the same harmonic r²SCAN+rVV10 modes and Allen–Feldman diffusivities of our DFT code, with the cells pooled. A participation ratio is 1 where all atoms share a mode's energy equally.", "known_error": "They weren't checked against measurements. In four cells of various glasses, VASP's wavenumbers agreed within about 5 cm⁻¹ (root mean square). So small a cell describes the lowest band poorly, and overstates a localised mode's participation ratio.", "columns": ["per cent of the modes", "their mean diffusivity in mm²/s", "per cent of the conductivity at 300 K", "their mean participation ratio at Γ", "per cent of the infrared intensity at Γ, by the Born charges of cell 5"], "by_wavenumber_per_cm": {"0 to 20": [4.7, 0.402, 16.3, 0.44, 3.2], "20 to 40": [14.3, 0.246, 30.3, 0.5, 6.8], "40 to 60": [16.5, 0.169, 24.1, 0.48, 12.3], "60 to 80": [16.1, 0.119, 16.5, 0.42, 12.3], "80 to 100": [10.5, 0.07, 6.3, 0.29, 10.7], "100 to 120": [5.7, 0.037, 1.8, 0.15, 9.8], "120 to 140": [5.8, 0.027, 1.3, 0.14, 7.4], "140 to 160": [9.3, 0.027, 2.1, 0.17, 10.1], "160 to 180": [7.8, 0.018, 1.1, 0.11, 7.7], "180 to 200": [2.7, 0.004, 0.1, 0.04, 0.6], "200 to 220": [2.0, 0.003, 0.0, 0.03, 3.2], "220 to 240": [1.2, 0.002, 0.0, 0.04, 3.3], "240 to 260": [1.2, 0.001, 0.0, 0.04, 3.8], "260 to 280": [1.1, 0.001, 0.0, 0.04, 5.9], "280 to 300": [0.9, 0.001, 0.0, 0.04, 3.0], "300 to 320": [0.2, 0.0, 0.0, 0.04, 0.0]}}, "notes_on_the_results": {"remarks": ["1 of the 6 melts showed Bragg peaks at first, and ended amorphous only when cooled again, faster."]}, "run_times": ["r²SCAN+rVV10 relaxation, perturbation theory and Allen–Feldman sums in our DFT code, 5 runs (100 atoms): 3,116 to 3,310 s each on 16 vCPUs (AMD EPYC).", "r²SCAN+rVV10 relaxation, perturbation theory with a field and Allen–Feldman sums in our DFT code (100 atoms): 3,650 s on 16 vCPUs (AMD EPYC)."]}